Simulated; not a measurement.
{"formula": "La7VO7Se5", "space_group": "Cmcm", "property": "magnetic ground state among collinear orders", "method": {"name": "r²SCAN", "program": "dft", "known_error": "On insulators without a U in our tests, it told rightly whether a magnet has a net moment or is an antiferromagnet in 124 of 135, missed measured ordered moments by 0.4 μB on average, and gave an order to 9 of 22 that really have none. Its competing phases and elements may have used any of our builds. Put on one zero, their energies agreed within 0.13 meV per atom in nine of ten, but about one magnetic run in fifty ended in another state."}, "notes": ["The moments are spins alone, and a site's is that within a sphere whose radius is about 0.4 of its atom's shortest bond."], "caution": "Some of these results are doubtful; see the notes after them.", "values": {"magnetic_order": "ferromagnetic", "kind_of_order_is_decided_in_this_method": false, "net_moment_μB_per_formula_unit": 2.0, "magnetisation_T": 0.056, "site_moments_μB": {"V": 1.51}, "list_of_orders_from_another_structure_or_filling": [{"order": "spins opposed in none of the V–V pairs at 4.00 Å, none at 6.76 Å and half at 16.17 Å", "energy_meV_per_magnetic_atom": 0.0}, {"order": "parallel spins", "energy_meV_per_magnetic_atom": 0}, {"order": "spins opposed in none of the V–V pairs at 4.00 Å, none at 6.76 Å and all at 16.17 Å", "energy_meV_per_magnetic_atom": 0.0}, {"order": "spins opposed in none of the V–V pairs at 4.00 Å, all at 6.76 Å and half at 16.17 Å", "energy_meV_per_magnetic_atom": 0.7}, {"order": "spins opposed in all of the V–V pairs at 4.00 Å, half at 6.76 Å and half at 16.17 Å", "energy_meV_per_magnetic_atom": 2.0}]}, "structure": {"cell": {"a": 3.998, "b": 12.922, "c": 32.334}, "sites": [["La", "4c", 0, 0.0589, 0.25], ["La", "8f", 0, 0.0369, 0.114], ["La", "8f", 0, 0.3234, 0.0629], ["La", "8f", 0, 0.3677, 0.187], ["V", "4a", 0, 0, 0], ["O", "4c", 0, 0.4672, 0.25], ["O", "8f", 0, 0.0231, 0.6831], ["O", "8f", 0, 0.0802, 0.5514], ["O", "8f", 0, 0.4423, 0.1174], ["Se", "4c", 0, 0.7485, 0.25], ["Se", "8f", 0, 0.2741, 0.6318], ["Se", "8f", 0, 0.38, 0.5297]], "relaxed_in": "r²SCAN", "starting_structure": "a calculated one from the Open Quantum Materials Database"}, "ground_state": {"method": "r²SCAN", "program": "dft", "energy_above_hull_meV_per_atom": 0}, "notes_on_the_results": {"notes": ["By their coarse meshes of k-points, the list's energies can be several meV off.", "The runs in the list of orders had another structure, spin state or filling of the orbitals than the ground state, so their energies don't measure the coupling of its spins.", "The magnetic order is undecided, since the lowest states are too close to rank with confidence. One of them has opposed spins and no net moment, and the values are for another.", "This is the lowest state found from ten collinear starts. The list's distances and energies, per V, are from rougher runs with fewer k-points, on the structure to which parallel spins first relaxed. With the two compared states relaxed and with the full k-points, the best other state (spins opposed in none of the pairs at 4.00 Å, none at 6.76 Å and all at 16.17 Å) lies within 0.1 meV per V of it. In the rougher runs, an opposed order at +0.7 meV per V has a gap in r²SCAN that is 0.06 eV wider than parallel spins'. The list leaves out further states, from +0.7 up.", "Parallel spins gain 21 meV per V by a distortion that changes the crystal's symmetry, to which an opposed order led, and the comparison allows for that.", "A distortion to a lower symmetry shifts atoms by up to 0.04 Å, which is averaged out in the structure that is given.", "Without a U, the gap in r²SCAN of a compound with moments on an open d shell can be several times too narrow."]}}